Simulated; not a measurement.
{"material": "amorphous As₂₂Se₄₉S₂₉", "nominal_atomic_percent": {"As": 22.0, "S": 29.0, "Se": 49.0}, "how_its_cells_were_made": "A learned potential (a NEP) cooled 6 melts of about 100 atoms (starting temperature 1200 K) at 0.7 K/ps, under 0.3 GPa, and another, PET-MAD, annealed them. VASP, in r²SCAN+rVV10 without spin, then relaxed each glass's atoms and volume at 0 K. The melts were cooled under a load, which was chosen to bring six trial glasses near their measured densities. So fast a quench leaves more disorder than a real glass has, and the composition may really crystallise or unmix.", "cells": 6, "density": {"method": "The volume that VASP's r²SCAN+rVV10 gave after the learned potential's quench.", "known_error": "It was about 4% under the measured density in 32 chalcogenide glasses and films.", "g_per_cm3": 3.68}, "thermal_conductivity": {"method": "Calculated by the harmonic theory of Allen and Feldman, in r²SCAN+rVV10 without spin, by our plane-wave PAW DFT code. That relaxed each cell's atoms again at its volume, to 0.003 eV/Å, and found its force constants by perturbation theory, at 300 eV and Γ. They were interpolated to 4×4×4 wavevectors, with the long-ranged forces of the Born charges. Those forces are left out in cell 3, where the filled and empty levels at that k-point, which may be a defect's, lie within 0.5 eV, and the levels there are smeared by 0.05 eV. A mode's diffusivity sums its couplings to the others by the heat flux, and we gave that sum's delta function a Gaussian's standard deviation of 0.43 to 0.45 meV, which is four spacings of the lower half of the modes. The modes have Bose–Einstein statistics, and the structure is frozen at every temperature. Anharmonicity, the long free paths of sound waves, any electrons' heat and a film's interfaces are left out.", "known_error": "It usually reads low, and it failed its check on changes. For about 35 chalcogenide glasses and films at room temperature, it gave a median of about 0.75 of the measured value, and 0.6 to 1.15 for eight in ten. Most bulk selenides read about 0.7, as did Ge₂Sb₂Te₅, the best-measured film, while one laboratory's films and two Te-rich glasses mostly read high. It followed the changes among bulk Ge–Ga–Se glasses, but among like tellurides it did worse than assuming none. Other temperatures are unchecked, and many such glasses soften or crystallise below 600 K.", "numerical_tests": "In tests on about ten chalcogenide cells, another k-point moved the value at 300 K by up to 4%, and the recommended 500 eV by about 1% at most. Leaving out the Born charges' forces lowered it by 2 to 6%. VASP's force constants, with our own sum, gave 7% more in one cell. Twice the atoms moved GeSe₂'s by −1 ± 3%.", "cautions": ["Some of these results are doubtful; see the notes after them."], "at_300_k_w_per_m_k": 0.134, "its_standard_error_over_the_cells": 0.004, "by_cell_at_300_k_w_per_m_k": {"1": 0.136, "2": 0.119, "3": 0.145, "4": 0.136, "5": 0.137, "6": 0.128}, "thermal_diffusivity_at_300_k_mm2_per_s": 0.101, "by_temperature_w_per_m_k": {"100 K": 0.123, "150 K": 0.129, "200 K": 0.132, "250 K": 0.133, "300 K": 0.134, "400 K": 0.134, "500 K": 0.135, "600 K": 0.135}, "notes_on_the_results": {"cautions": ["In cells 3, 4 and 5, some interpolated modes away from Γ are imaginary, and are left out."]}}, "minimum_thermal_conductivity": {"method": "Cahill and Pohl's formula, for comparison, with the speeds of sound from Voigt's averages of VASP's r²SCAN+rVV10 elastic constants. For those a learned potential proposed how the ions follow a strain.", "known_error": "It reads high. For about 35 chalcogenides, the value at 300 K was a median 1.3 times the measured one, and 1.1 to 2.1 for eight in ten. Such cells' Young's moduli average about 14% under the measured ones, so the speeds are probably a little low.", "longitudinal_and_transverse_speeds_km_per_s": [2.14, 1.11], "at_300_k_w_per_m_k": 0.25, "at_high_temperature_w_per_m_k": 0.26}, "thermodynamics": {"method": "Our harmonic sums over the same r²SCAN+rVV10 modes of our DFT code, at constant volume.", "known_error": "They weren't checked against measurements. They leave out anharmonicity, expansion, the glass transition and the configurational entropy.", "heat_capacity_j_per_g_k": {"100 K": 0.25, "150 K": 0.303, "200 K": 0.333, "250 K": 0.349, "300 K": 0.36, "400 K": 0.371, "500 K": 0.376, "600 K": 0.379}, "vibrational_entropy_at_300_k_j_per_k_and_mole_of_atoms": 39.8, "zero_point_energy_mev_per_atom": 30.6}, "vibrations": {"method": "Our sums over the same harmonic r²SCAN+rVV10 modes and Allen–Feldman diffusivities of our DFT code, with the cells pooled. A participation ratio is 1 where all atoms share a mode's energy equally.", "known_error": "They weren't checked against measurements. In four cells of various glasses, VASP's wavenumbers agreed within about 5 cm⁻¹ (root mean square). So small a cell describes the lowest band poorly, and overstates a localised mode's participation ratio.", "columns": ["per cent of the modes", "their mean diffusivity in mm²/s", "per cent of the conductivity at 300 K", "their mean participation ratio at Γ", "per cent of the infrared intensity at Γ, by the Born charges of cells 1, 2, 4, 5 and 6"], "by_wavenumber_per_cm": {"0 to 50": [17.7, 0.282, 53.0, 0.44, 1.6], "50 to 100": [21.9, 0.14, 32.3, 0.41, 4.8], "100 to 150": [14.9, 0.061, 9.4, 0.27, 7.3], "150 to 200": [8.5, 0.019, 1.6, 0.11, 5.9], "200 to 250": [11.7, 0.015, 1.7, 0.09, 26.4], "250 to 300": [9.3, 0.011, 0.9, 0.08, 14.0], "300 to 350": [7.1, 0.012, 0.8, 0.06, 24.8], "350 to 400": [6.4, 0.006, 0.3, 0.04, 11.8], "400 to 450": [1.2, 0.001, 0.0, 0.02, 1.6], "450 to 500": [0.8, 0.0, 0.0, 0.02, 1.4], "500 to 550": [0.5, 0.0, 0.0, 0.02, 0.4]}}, "dielectric_response": {"method": "Perturbation theory in r²SCAN+rVV10 by our DFT code, on one shifted k-point, with the ions' part from the harmonic modes at Γ. One soft mode can dominate that part in a cell, so these are medians over cells 1, 2, 4, 5 and 6.", "known_error": "These weren't checked against measurements, and defect levels in a quenched cell's gap can inflate them. In 99 chalcogenide cells the electronic constant was a median 6% above that of a method in VASP, and the static one 9%. In cell 4, the program warned that the k-points may be too few for this response.", "electronic_dielectric_constant": 6.61, "static_dielectric_constant": 8.4, "mean_born_charges_e": {"As": 1.66, "S": -0.77, "Se": -0.33}}, "run_times": ["r²SCAN+rVV10 relaxation, perturbation theory with a field and Allen–Feldman sums in our DFT code, 5 runs (100 atoms): 702 to 971 s each on 16 vCPUs (AMD EPYC).", "r²SCAN+rVV10 relaxation, perturbation theory and Allen–Feldman sums in our DFT code (100 atoms): 902 s on 16 vCPUs (AMD EPYC)."]}